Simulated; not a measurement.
{"formula": "Ag2SnSe3", "space_group": "Cmc2_1", "property": "band gap", "method": {"name": "HSE06, without phonons or spin–orbit coupling, but for the values that name the coupling", "program": "dft", "known_error": "In our tests on 80 compounds of Cu or Ag, HSE06 missed the measured gap by 0.35 eV on average, and was usually too narrow."}, "notes": ["The change that spin–orbit coupling makes to the gap is from HSE06 made self-consistent with it.", "The remaining notes are on the crystal's structure and ground state.", "The ground state's two gaps alone don't show whether spin–orbit coupling has inverted the bands."], "caution": "The crystal's structure or ground state is in some doubt; see the notes after the results.", "structure": {"cell": {"a": 12.679, "b": 7.399, "c": 6.999}, "sites": [["Ag", "8b", 0.1616, 0.1541, 0], ["Sn", "4a", 0, 0.3306, 0.4714], ["Se", "4a", 0, 0.3363, 0.8489], ["Se", "8b", 0.1675, 0.1778, 0.3722]], "relaxed_in": "r²SCAN+rVV10", "starting_structure": "a calculated one from the Open Quantum Materials Database"}, "values": {"band_gap_eV": 0.69, "gap_type": "direct", "valence_top_at": "Γ", "conduction_bottom_at": "Γ", "least_direct_gap_eV": 0.69, "band_gap_with_spin_orbit_eV": 0.61, "least_direct_gap_with_spin_orbit_eV": 0.61}, "measured": ["Measured on Ag2SnSe3 (phase not stated): band gap 0.84 eV (77 K, photoelectric gap, photoconductivity).", "Measured on Ag2SnSe3 (phase not stated): band gap 0.81 eV (293 K, photoelectric measurements)."], "ground_state": {"method": "r²SCAN+rVV10", "program": "dft", "energy_above_hull_meV_per_atom": 33, "band_gap_eV": 0.17, "band_gap_with_spin_orbit_eV": 0.12, "magnetic_order": "none"}, "notes_on_the_results": {"notes": ["The remaining notes are on the crystal's structure and ground state.", "Another structure of this formula, one built by analogy in space group Cc, lies 14 meV per atom below the crystal."]}, "run_times": {"this_property": ["HSE06 single point with band energies, 6 runs (12 atoms): from 59 s (36 k-points, bands at 1 k-point) to 4.1 min (60 k-points, bands at 1 k-point) on 16 vCPUs, summing to 13 min.", "HSE06 single point, 3 runs (12 atoms): from 79 s (3×3×3 k-mesh) to 3.3 min (60 k-points) on 16 vCPUs (AMD EPYC), summing to 6.5 min.", "HSE06+SOC single point (12 atoms, 36 k-points): 13 min on 32 vCPUs (AMD EPYC).", "HSE06+SOC single point with band energies (12 atoms, 36 k-points, bands at 5 k-points): 13 min on 32 vCPUs (Intel Xeon).", "Together these used 19 vCPU-hours."]}}